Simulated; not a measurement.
{"formula": "Sr2CuAu4Ge3", "space_group": "P-4m2", "property": "electric field gradients and quadrupole couplings", "method": {"name": "r²SCAN", "program": "dft", "known_error": "These runs use's own PAW data, which differ from the ground state's."}, "notes": ["The gradients are for atoms at rest. Vzz is the tensor's principal value of largest size. A coupling is the size of eQVzz/h, for the isotope's tabulated quadrupole moment Q (Stone, IAEA, INDC(NDS)-0833, 2021). A site's number counts its element's sites in the structure's order.", "Spin–orbit coupling is left out, which can move the gradients at and beside Au. In our tests it moved some heavy elements' by next to nothing, and Bi's in Bi₂Se₃ by over half."], "caution": "Some of these results are doubtful; see the notes after them.", "values": {"sites": {"Sr": {"Vzz_1e21_V_per_m2": -0.36, "asymmetry": 0.1, "isotope": "87Sr", "quadrupole_coupling_size_MHz": 2.68, "highest_NQR_line_MHz": 0.446}, "Cu": {"Vzz_1e21_V_per_m2": 3.13, "asymmetry": 0.0, "isotope": "63Cu", "quadrupole_coupling_size_MHz": 16.6, "highest_NQR_line_MHz": 8.32}, "Au1": {"Vzz_1e21_V_per_m2": -1.12, "asymmetry": 0.0, "Vzz_axis": "along c", "isotope": "197Au", "quadrupole_coupling_size_MHz": 14.8, "highest_NQR_line_MHz": 7.41}, "Au2": {"Vzz_1e21_V_per_m2": -1.77, "asymmetry": 0.0, "Vzz_axis": "along c", "isotope": "197Au", "quadrupole_coupling_size_MHz": 23.4, "highest_NQR_line_MHz": 11.7}, "Au3": {"Vzz_1e21_V_per_m2": 17.5, "asymmetry": 0.43, "Vzz_axis": "at right angles to c", "isotope": "197Au", "quadrupole_coupling_size_MHz": 231, "highest_NQR_line_MHz": 119}, "Ge1": {"Vzz_1e21_V_per_m2": -1.27, "asymmetry": 0.0, "isotope": "73Ge", "quadrupole_coupling_size_MHz": 6.0, "highest_NQR_line_MHz": 1.0}, "Ge2": {"Vzz_1e21_V_per_m2": 1.27, "asymmetry": 0.14, "isotope": "73Ge", "quadrupole_coupling_size_MHz": 6.03, "highest_NQR_line_MHz": 1.0}}}, "structure": {"cell": {"a": 4.502, "c": 10.364}, "sites": [["Sr", "2g", 0, 0.5, 0.2474], ["Cu", "1a", 0, 0, 0], ["Au", "1c", 0.5, 0.5, 0.5], ["Au", "1d", 0, 0, 0.5], ["Au", "2g", 0, 0.5, 0.8791], ["Ge", "1b", 0.5, 0.5, 0], ["Ge", "2g", 0, 0.5, 0.6334]], "relaxed_in": "r²SCAN", "starting_structure": "a calculated one from the Alexandria database"}, "ground_state": {"method": "r²SCAN", "program": "dft", "energy_above_hull_meV_per_atom": 18, "magnetic_order": "none"}, "notes_on_the_results": {"notes": ["At Au1, a coarser mesh of k-points changes the gradient by 7%.", "By Löwdin's projections in the DFT code, Au1's d orbitals hold 9.61 electrons, and dxy + dx²−y² − (dxz + dyz)/2 − dz² is +0.01, with z along the axis of Vzz; Au2's d orbitals hold 9.61 electrons, and dxy + dx²−y² − (dxz + dyz)/2 − dz² is +0.02, with z along the axis of Vzz; Au3's d orbitals hold 9.59 electrons, and dxy + dx²−y² − (dxz + dyz)/2 − dz² is −0.05, with z along the axis of Vzz. These counts move charge from anions to cations, so they compare only between sites with like neighbours, and to about 0.03 electron. A positive imbalance makes Vzz more positive, but uneven p orbitals, which aren't counted, often outweigh it.", "The gradient at Au1, Au2 and Au3 is less sure than the known error says. Those of linear gold(I) were 11 to 38% too small, and those of square-planar gold(III) up to 1.9 mm/s off, most of all where the measured one is near zero.", "At Sr, Cu, Ge1 and Ge2, a coarser mesh of k-points may change the gradient by up to a quarter, or by 0.04 × 10²¹ V/m² where it is small."]}, "run_times": {"this_property": ["r²SCAN single point with electric field gradients (10 atoms, 1,960 k-points): 3.0 min on 4 vCPUs (Intel Xeon).", "r²SCAN single point with electric field gradients on a coarser k-mesh as a check (10 atoms, 864 k-points): 53 s on 4 vCPUs (Intel Xeon).", "r²SCAN single point (10 atoms, 432 k-points): 52 s on 4 vCPUs (AMD EPYC).", "Together these used 19 vCPU-minutes."]}}